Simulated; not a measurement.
{"formula": "BaCoF5", "space_group": "C2/m", "property": "magnetic ordering temperature, exchange couplings and magnons", "method": {"name": "r²SCAN+U (U = 2.3 eV on Co) fit to collinear orders' energies, with a classical Monte Carlo", "program": "The DFT code and UppASD 6.0.2", "known_error": "On oxides and fluorides with a U it was mostly too low, and came within a quarter of the measured ordering temperature for 7 of 9 in our first test but only 1 of 11 in a second, where it gave 0.1 to 2 times the measured one, and it was far too high for a ferromagnetic iodide."}, "notes": ["The couplings are from the energies of collinear orders, with the relaxed crystal held. 14 runs were made, in cells of up to 56 atoms. The k-meshes have 18 to 36 points.", "The Curie–Weiss temperature is much rougher than an ordering temperature, and can have the wrong sign where couplings compete.", "A coupling's neighbours are the number of such pairs that an atom of its first site has, on average.", "With the same couplings, quantum spins S would have mean-field and Curie–Weiss temperatures (S + 1)/S times as large as these classical ones.", "With a U the couplings and magnons may still be too strong. Classical spins order too low, which can hide that in the temperature.", "The remaining notes are on the crystal's structure and ground state.", "In our tests on five chlorides and bromides, the gap in r²SCAN with a U was up to 1.5 eV too narrow. We have tested no fluoride, whose gap may be several eV too narrow.", "r²SCAN+U can choose the wrong magnetic order, or give one to a crystal that really has none.", "With a U, an order of the d orbitals can distort a crystal far more than it really does."], "caution": "Some of these results are doubtful; see the notes after them.", "structure": {"cell": {"a": 8.624, "b": 4.048, "c": 5.867, "beta": 109.99}, "sites": [["Ba", "2a", 0, 0, 0], ["Co", "2d", 0, 0.5, 0.5], ["F", "2c", 0, 0, 0.5], ["F", "4i", 0.3388, 0, 0.1737], ["F", "4i", 0.3549, 0, 0.666]], "relaxed_in": "r²SCAN+U (U = 2.3 eV on Co)", "starting_structure": "a calculated one from the Alexandria database"}, "values": {"neel_temperature_K": 28, "mean_field_temperature_K": 217, "curie_weiss_temperature_K": -217, "model_keeps_the_order": true, "magnon_bandwidth_meV": 28, "fastest_magnon_speed_km_per_s": 17, "mean_spins_with_what_they_induce_μB": {"Co": 4.0}, "chief_couplings": [{"pair": "Co–Co", "distance_Å": 4.05, "neighbours": 2, "spins": "opposed", "J_meV": -27.6}, {"pair": "Co–Co", "distance_Å": 5.87, "neighbours": 2, "spins": "opposed", "J_meV": -0.43}]}, "ground_state": {"method": "r²SCAN+U", "program": "dft", "energy_above_hull_meV_per_atom": 36, "magnetic_order": "antiferromagnetic"}, "notes_on_the_results": {"notes": ["They are fitted to E = −Σ J e·e over pairs of unit vectors, so a positive J favours parallel spins. There are 7 couplings, out to 7.1 Å, which take in those of longer bonds. Of the couplings, 5 are too small to tell from none, and taken as none. The fit has no separate term for one bond within that reach, at 7.13 Å, so its coupling is either missing or taken in by others. The fit misses the energies by 0.26 meV per spin, where those energies span 56 meV per spin.", "All of one atom's couplings add up to: Co +56.1 meV. In such a sum each counts as positive where it favours this order. In the model, parallel spins lie 56 meV per spin above this order, with the structure held.", "In the model this order is stable against every small turn, so no spiral, canting or other order lies lower.", "In one direction its order has next to no stiffness, since its layers or chains are hardly coupled or since couplings cancel, and a lone layer or chain of such spins never quite orders. So the Monte Carlo's figure is only an estimate: the temperature at which the order spreads across the finite sample that was simulated, or across one of its layers. Whether and where the real crystal orders would depend on its anisotropy and on quantum fluctuations, which are left out.", "The magnons are from linear spin-wave theory without anisotropy. The long waves' speed in the slowest direction couldn't be settled.", "The remaining notes are on the crystal's structure and ground state.", "The crystal's relaxation began in space group C2/c with 14 atoms in the primitive cell, and ended within 0.03 Å of the higher symmetry of space group C2/m.", "The crystal lies 36 meV per atom above another structure of this formula, one built by analogy with a form of BaMnF₅, in space group P2_12_12_1."]}, "run_times": {"this_property": ["r²SCAN+U single point, 14 runs (spin-polarised): from 13 s (28 atoms, 36 k-points) to 49 s (56 atoms, 18 k-points) on 16 vCPUs (AMD EPYC), summing to 7.1 min.", "UppASD, classical Heisenberg Monte Carlo temperature scan with the model's ground state and spin waves (4 spins and 8 couplings per cell, supercells of some thousands of spins): 12 s on 16 vCPUs (Intel Xeon).", "Together these used 1.9 vCPU-hours."]}}